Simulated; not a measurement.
{"formula": "LiCuPdCl6", "space_group": "P4_2nm", "property": "relaxed structure and formation energy", "method": {"name": "r²SCAN", "program": "dft", "known_error": "On oxides and halides in our tests, it missed measured formation enthalpies by 0.07 eV per atom and volumes by 1% on average. Its competing phases and elements may have used any of our builds. Put on one zero, their energies agreed within 0.13 meV per atom in nine of ten, but about one magnetic run in fifty ended in another state."}, "notes": ["A learned potential took the relaxation's first steps, and DFT finished it. No distortion of lower symmetry was looked for, except any that an order of spins or orbitals brings, so the crystal may be unstable against one.", "The hull is built from a list of measured and predicted phases of these elements, in the same method. Most of those were relaxed by a learned potential and then loosely by DFT, which in a few left the potential's cell as it was.", "In our tests the cohesive energies of 22 transition metals missed by 0.4 eV per atom on average, and a compound carries its elements' errors in proportion.", "A label such as Cl1 counts that element's sites, in the structure's order.", "The formation energy is relative to bcc Li, fcc Cu, fcc Pd (ferromagnetic in r²SCAN, unlike the real metal; the moments lower that metal by about 10 meV per Pd atom) and Cl₂ molecules.", "Our list of phases has no other structure of this formula, so none was compared.", "r²SCAN binds monovalent Cu in halides too weakly against divalent Cu and the metal, by 0.3 to 0.5 eV for each Cu atom in our tests against measurement. So it makes the real CuCl, CuBr and CuI unstable, and halides with less Cu too stable.", "Its gap is called direct or indirect in the zone of the magnetic cell, which is twice as large as the crystal's primitive cell and folds its bands.", "r²SCAN can choose the wrong magnetic order, or give one to a crystal that really has none."], "caution": "Some of these results are doubtful; see the notes after them.", "values": {"formation_energy_eV_per_atom": -0.942, "energy_above_hull_meV_per_atom": 49, "cohesive_energy_eV_per_atom": 2.87, "band_gap_eV": 0.45, "gap_is_direct": false, "least_direct_gap_eV": 0.49, "density_g_per_cm3": 3.41, "volume_Å3_per_atom": 21.08, "magnetic_order": "antiferromagnetic", "kind_of_order_is_decided_in_this_method": true, "net_moment_μB_per_formula_unit": 0.0, "dimensions_of_bonding": 3, "is_polar": true, "nearest_neighbours_Å": {"Cu–Cl": 2.29, "Pd–Cl": 2.32, "Li–Cl": 2.42}, "neighbours": {"Li": "6 Cl (2 at 2.42, 2 at 2.46 and 2 at 2.71 Å) [LiCl₆ octahedron, uneven bonds, angles 82 to 97°]", "Cu": "6 Cl (2 at 2.29, 2 at 2.35 and 2 at 2.66 Å) [CuCl₆ octahedron, uneven bonds, angles 82 to 93°]", "Pd": "6 Cl (2 at 2.32, 2 at 2.35 and 2 at 2.62 Å)", "Cl1": "1 Cu at 2.35 Å, 1 Pd at 2.35 Å (Cu–Cl–Pd 98°) and 1 Li at 2.71 Å", "Cl2": "1 Pd at 2.32 Å, 1 Li at 2.42 Å and 1 Cu at 2.66 Å", "Cl3": "1 Cu at 2.29 Å, 1 Li at 2.46 Å and 1 Pd at 2.62 Å"}, "shortest_distances_of_other_pairs_Å": {"Li–Cu": 3.43, "Li–Pd": 3.51, "Cu–Pd": 3.55}, "lowest_mixture_of_other_formulas": [{"formula": "Li2PdCl6", "space_group": "R-3", "share_of_atoms": 0.5, "formation_energy_eV_per_atom": -1.254, "structure_is_from": "our own calculations"}, {"formula": "CuCl2", "space_group": "C2/m", "share_of_atoms": 0.333, "formation_energy_eV_per_atom": -0.755, "structure_is_from": "the Materials Project"}, {"formula": "PdCl2", "space_group": "R-3", "share_of_atoms": 0.167, "formation_energy_eV_per_atom": -0.67, "structure_is_from": "the Materials Project"}], "energy_above_that_mixture_meV_per_atom": 49}, "structure": {"cell": {"a": 6.015, "c": 10.486}, "sites": [["Li", "2a", 0, 0, 0], ["Cu", "2a", 0, 0, 0.3268], ["Pd", "2a", 0, 0, 0.6653], ["Cl", "4c", 0.1811, 0.1811, 0.4957], ["Cl", "4c", 0.1869, 0.1869, 0.8265], ["Cl", "4c", 0.1925, 0.1925, 0.1746]], "relaxed_in": "r²SCAN", "before_relaxation": {"source": "a calculated one from the Alexandria database", "space_group": "P4_2nm", "cell": {"a": 6.013, "c": 10.685}, "sites": [["Li", "2a", 0, 0, 0], ["Cu", "2a", 0, 0, 0.3244], ["Pd", "2a", 0, 0, 0.6644], ["Cl", "4c", 0.1813, 0.1813, 0.4965], ["Cl", "4c", 0.1882, 0.1882, 0.8251], ["Cl", "4c", 0.1956, 0.1956, 0.1752]]}}, "notes_on_the_results": {"notes": ["Through its 6 Cl, Li shares edges with 1 Cu and 1 Pd, and corners with 4 Cu and 4 Pd. Through its 6 Cl, Cu shares edges with 1 Li and 1 Pd, and corners with 4 Li and 4 Pd. Through its 6 Cl, Pd shares edges with 1 Li and 1 Cu, and corners with 4 Li and 4 Cu.", "Without a U, the gap in r²SCAN of a compound with moments on an open d shell can be several times too narrow."]}, "run_times": {"relaxation_and_ground_state": ["The learned potential PET-MAD, first guess at the structure, which DFT may not use (18 atoms): 16 s on 4 vCPUs (AMD EPYC).", "r²SCAN single point, 6 runs (spin-polarised): from 1.9 min (36 atoms, 16 k-points, light settings) to 8.2 min (18 atoms, 36 k-points, light settings) on 4 vCPUs (Intel Xeon), summing to 29 min.", "r²SCAN relaxation (18 atoms, 75 k-points, spin-polarised, 6 steps): 25 s on 16 vCPUs (Intel Xeon).", "r²SCAN single point, 8 runs (spin-polarised): from 7 s (36 atoms, 16 k-points, light settings) to 40 s (36 atoms, 75 k-points) on 16 vCPUs, summing to 2.5 min.", "r²SCAN single point, 8 runs: from 12 s (18 atoms, 36 k-points, light settings) to 80 s (18 atoms, 100 k-points, spin-polarised) on 4 vCPUs (Intel Xeon), summing to 4.5 min.", "r²SCAN single point with band energies, 2 runs (36 atoms, 75 k-points, spin-polarised): 30 s (bands at 12 k-points) and 3.5 min (bands at 40 k-points) on 16 vCPUs.", "Together these used 4.1 vCPU-hours."]}}